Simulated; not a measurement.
{"formula": "BiIn2GaS6", "space_group": "P2_1/m", "property": "point defect", "of": {"defect": "In on Ga's site"}, "method": {"name": "r²SCAN+rVV10 supercell at one k-point, searched from several starting structures in PBEsol, corrected for its size, and set against HSE06's band edges", "program": "VASP 6.6.1, with our DFT code for the band edges and the permittivity, and pydefect 0.10.1 for the correction", "known_error": "This sort of defect wasn't checked systematically, but donors' levels deeper than 0.1 eV were 0.4 eV from measured ones on average, and anion vacancies' 0.6 eV; formation energies were 0.5 eV off for Schottky and Frenkel pairs, nearly all in halides, and a like calculation of neutral oxygen vacancies was 0.8 eV off."}, "notes": ["Charges from +2 to −2 were calculated, in a supercell of 60 atoms whose images lie 11.2 Å apart. There, at one mean-value k-point, away from Γ, VASP relaxed 16 defect structures with PBEsol, and then, with r²SCAN+rVV10, the best at each charge that the defect held. A relaxation stops, often at its first step in the second functional, once it is predicted to gain under 4 meV more in the first or 8 meV in the second, and that gain is counted. One that runs out of steps may have up to 50 meV left. The size correction (after Kumagai and Oba) uses a static permittivity of 13 to 25 by axis.", "An electron that might trap itself beside it wasn't sought. This In has no valence electron left to give once the defect's charge is 0, so at +2 the further holes are on the host's atoms. Only the nearest neighbours are listed, so longer bonds may be left out. In such a compound of Bi, HSE06's gap may be too wide as well as too narrow, and the levels' depths err with it. The edges' error also passes into the formation energies of charged states, and of those with a shallow or localised carrier.", "The remaining notes are on the crystal's structure and ground state.", "Without spin–orbit coupling, the gap in r²SCAN+rVV10 of a compound of Pb, Bi or Po can be far wider than the real one, as it is in PbTe and Bi₂Te₃.", "With spin–orbit coupling a gap in r²SCAN+rVV10 is usually too narrow, so it needn't be nearer the real one than the gap without."], "caution": "Some of these results are doubtful; see the notes after them.", "values": {"host_band_gap_eV": 2.72, "stable_charges": [0], "further_charges_may_be_stable": true, "transition_levels": [], "formation_energy_with_fermi_level_at_valence_band_top_eV": {"0": 0.04}, "formation_energy_with_fermi_level_in_mid_gap_eV": 0.04, "growth_for_these_energies": {"favours_the_defect": "most", "chemical_potentials_from_elements_at_0_K_eV": {"In": -0.77, "Ga": -0.95}, "in_equilibrium_with": ["solid BiInS₃ (structure by analogy)", "solid In₂S₃ from the Materials Project"]}, "opposite_growth": {"chemical_potentials_from_elements_at_0_K_eV": {"In": -1.99, "Ga": -2.04}, "in_equilibrium_with": ["solid Bi₂S₃ from the Materials Project", "solid Ga₂S₃ from the Materials Project"], "adds_to_formation_energy_eV": 0.14}}, "structure": {"cell": {"a": 11.186, "b": 3.8, "c": 12.283, "beta": 116.81}, "sites": [["Bi", "2e", 0.0936, 0.25, 0.388], ["In", "2e", 0.2401, 0.25, 0.7764], ["In", "2e", 0.4498, 0.25, 0.3563], ["Ga", "2e", 0.6666, 0.25, 0.9058], ["S", "2e", 0.0109, 0.25, 0.7803], ["S", "2e", 0.2381, 0.25, 0.1309], ["S", "2e", 0.4584, 0.25, 0.7336], ["S", "2e", 0.6418, 0.25, 0.0769], ["S", "2e", 0.656, 0.25, 0.5688], ["S", "2e", 0.8593, 0.25, 0.396]], "relaxed_in": "r²SCAN+rVV10", "starting_structure": "a calculated one from the Materials Project"}, "ground_state": {"method": "r²SCAN+rVV10", "program": "our DFT code", "energy_above_hull_meV_per_atom": 0, "magnetic_order": "none"}, "notes_on_the_results": {"notes": ["Aligned by the mean electrostatic potential, HSE06's valence-band top lies 0.33 eV below r²SCAN+rVV10's, and its conduction-band bottom 0.17 eV above r²SCAN+rVV10's, whose gap is 2.22 eV with the supercell's settings. These values leave out spin–orbit coupling, which narrows the ground state's gap by 0.31 eV. Unless it is said below, a deep level stays put while those edges move, so its depth changes by that edge's shift.", "At a charge of 0, it has 4 S at 2.41 to 2.52 Å, where Ga had 4 S at 2.24 to 2.34 Å. At a charge of +2, it has 4 S at 2.45 to 2.51 Å, where Ga had 4 S at 2.24 to 2.34 Å, and two S have formed a bond of 2.12 Å.", "At a charge of +2, but for the move of the valence-band top to HSE06's, holes are bound hardly more deeply than in the perfect crystal, if at all, and may lie on the host. So that charge isn't counted. Whether a charge more positive than 0 is stable isn't known, since that turns on an energy that this method can't give.", "These numbers aren't settled, and are only for information. With the Fermi level at the valence-band top, the formation energy came out at −0.45 eV at a charge of +2. Counted from the valence-band top, the runs put the level (+2/0) at 0.24 eV."]}, "run_times": {"this_property": ["Our DFT code, r²SCAN single point, 2 runs (20 atoms): 8 s (24 k-points) and 22 s (84 k-points) on 4 vCPUs (AMD EPYC 9R45).", "Our DFT code, r²SCAN single point with band energies, 5 runs (20 atoms): from 17 s (24 k-points, bands at 45 k-points) to 27 s (24 k-points, bands at 57 k-points) on 4 vCPUs, summing to 1.8 min.", "Our DFT code, HSE06 single point with band energies (20 atoms, 20 k-points, bands at 5 k-points): 2.4 min on 32 vCPUs (AMD EPYC).", "Our DFT code, r²SCAN DFPT Γ-point phonons, permittivity and Born charges with their ground state (20 atoms, 40 k-points, further k-points of its own for the field's response): 2.2 min on 16 vCPUs (Intel Xeon).", "pydefect, finite-size charge corrections, 18 runs: 2 to 6 s each on 4 vCPUs, summing to 46 s.", "Its runs, timed or not, include those on the perfect crystal, and any on an element, but not those behind its hull of competing phases."]}}